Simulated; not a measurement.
{"formula": "NiSbF5", "space_group": "P-1", "property": "band gap and magnetic moments under pressure", "method": {"name": "r²SCAN+U (U = 2.4 eV on Ni), from cells of slightly less and more volume with the shape and atoms relaxed, at 0 K", "program": "dft", "known_error": "In our tests of r²SCAN on nine mostly stiff crystals without moments, the gap's dE/d ln V was on average 1.0 eV from the measured one and its dE/dP 7 meV per GPa, though a soft crystal's error per GPa can be many times that, and those tests say nothing of a magnet's slopes."}, "notes": ["The slopes leave out spin–orbit coupling, which can change them.", "The remaining notes are on the crystal's structure and ground state.", "In our tests on five chlorides and bromides, the gap in r²SCAN with a U was up to 1.5 eV too narrow. We have tested no fluoride, whose gap may be several eV too narrow.", "r²SCAN+U can choose the wrong magnetic order, or give one to a crystal that really has none."], "caution": "Some of these results are doubtful; see the notes after them.", "structure": {"cell": {"a": 5.121, "b": 5.781, "c": 7.293, "alpha": 76.47, "beta": 74.85, "gamma": 72.16}, "sites": [["Ni", "1a", 0, 0, 0], ["Ni", "1f", 0.5, 0, 0.5], ["Sb", "2i", 0.1061, 0.5872, 0.7159], ["F", "2i", 0.15, 0.6465, 0.1202], ["F", "2i", 0.1772, 0.165, 0.1373], ["F", "2i", 0.1977, 0.3227, 0.439], ["F", "2i", 0.2995, 0.9373, 0.7698], ["F", "2i", 0.2646, 0.8059, 0.462]], "relaxed_in": "r²SCAN+U (U = 2.4 eV on Ni)", "starting_structure": "a calculated one from the Alexandria database"}, "values": {"gap_slope_with_pressure_meV_per_GPa": null, "gap_slope_with_log_volume_eV": null, "least_direct_gap_slope_with_log_volume_eV": null, "log_moment_slope_with_log_volume": null, "hydrostatic_bulk_modulus_GPa": null}, "ground_state": {"method": "r²SCAN+U", "program": "dft", "energy_above_hull_meV_per_atom": 85, "band_gap_eV": 4.35, "band_gap_with_spin_orbit_eV": 4.33, "magnetic_order": "antiferromagnetic"}, "notes_on_the_results": {"notes": ["The atoms move on by up to 0.46 Å once they are relaxed more tightly, even with no strain, so the numbers that follow may be far off, and don't count as results. With 2% less and more volume (steps of 0.02 in ln V), and the shape and atoms relaxed, in the same magnetic order, the pressure changes by +0.67 and −0.60 GPa, which is a bulk modulus of 31.6 GPa. Each 1% of volume changes a by 0.66%, b by 0.19% and c by 0.31%, and the angles too. With no strain, the r²SCAN+U gap comes out at 4.15 eV when the crystal is relaxed again, and not 4.35, so no slope is given. From the squeezed cell to the stretched one, the conduction bands begin 4.165, 4.148 and 4.123 eV above the top of the valence bands. The integral of the spin density's size, which is 0.28 μB per atom, changes by +0.02% when squeezed and by −0.02% when stretched, so d ln m/d ln V is −0.01.", "A small strain leads to a lower energy, so the structure may be unstable, and these results are for it with its symmetry kept."]}, "run_times": {"this_property": ["r²SCAN+U relaxation in a fixed cell, 9 runs (28 atoms, 120 k-points, spin-polarised): from 66 s (2 steps) to 3.4 min (10 steps) on 16 vCPUs (AMD EPYC), summing to 24 min.", "r²SCAN+U single point with band energies, 3 runs (28 atoms, 120 k-points, bands at 76 k-points, spin-polarised): 46 to 71 s each on 16 vCPUs (AMD EPYC), summing to 2.9 min.", "Together these used 7.2 vCPU-hours."]}}